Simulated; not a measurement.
{"formula": "Ac2CuO4", "space_group": "I4/mmm", "property": "relaxed structure and formation energy", "method": {"name": "r²SCAN+U (U = 3 eV on Cu)", "program": "dft", "known_error": "On oxides, oxysalts and halides of mono- and divalent Cu in our tests, each left out of the fit of its elements' energies, it missed measured formation enthalpies by 0.02 eV per atom on average."}, "notes": ["A learned potential took the relaxation's first steps, and DFT finished it. No distortion of lower symmetry was looked for, except any that an order of spins or orbitals brings, so the crystal may be unstable against one.", "The values with spin–orbit coupling rest on a further run, with no atom moved and the spins started along c. All the others leave it out.", "The hull is built from a list of measured and predicted phases of these elements, in the same method. Most of those were relaxed by a learned potential and then loosely by DFT, which in a few left the potential's cell as it was.", "The energies of the metals with a U, and of O₂, F₂ and Cl₂, each have a shift that is fitted to measured formation enthalpies.", "A label such as O1 counts that element's sites, in the structure's order.", "The formation energy is relative to Cu's fitted energy, fcc Ac and O₂'s fitted energy.", "Actinium has no stable isotope, so this crystal is radioactive.", "Its gap is called direct or indirect in the zone of the magnetic cell, which is twice as large as the crystal's primitive cell and folds its bands.", "In our tests on ten oxides and oxychlorides of divalent Cu, the gap in r²SCAN with a U missed measured ones by 0.4 eV on average, and was from 1.0 too narrow to 0.4 too wide.", "r²SCAN+U can choose the wrong magnetic order, or give one to a crystal that really has none."], "caution": "Some of these results are doubtful; see the notes after them.", "values": {"formation_energy_eV_per_atom": -2.903, "energy_above_hull_meV_per_atom": 0, "band_gap_eV": 1.58, "gap_is_direct": false, "least_direct_gap_eV": 1.7, "density_g_per_cm3": 9.44, "volume_Å3_per_atom": 14.62, "magnetic_order": "antiferromagnetic", "kind_of_order_is_decided_in_this_method": true, "net_moment_μB_per_formula_unit": 0.0, "formation_energy_with_spin_orbit_eV_per_atom": -2.898, "band_gap_with_spin_orbit_eV": 1.58, "dimensions_of_bonding": 3, "is_polar": false, "nearest_neighbours_Å": {"Cu–O": 1.93, "Ac–O": 2.49}, "neighbours": {"Cu": "6 O (4 at 1.93 and 2 at 2.50 Å)", "Ac": "9 O (1 at 2.49, 4 at 2.71 and 4 at 2.79 Å)", "O1": "2 Cu at 1.93 Å (180° apart) and 4 Ac at 2.71 Å", "O2": "5 Ac (1 at 2.49 and 4 at 2.79 Å) and 1 Cu at 2.50 Å"}, "shortest_distances_of_other_pairs_Å": {"Cu–Ac": 3.32, "Ac–Ac": 3.81, "Cu–Cu": 3.85}, "lowest_mixture_of_other_formulas": [{"formula": "Ac4CuO7", "space_group": "C2/m", "share_of_atoms": 0.857, "formation_energy_eV_per_atom": -3.225, "structure_is_from": "Alexandria"}, {"formula": "CuO", "space_group": "C2/c", "share_of_atoms": 0.143, "formation_energy_eV_per_atom": -0.813, "structure_is_from": "the Materials Project"}], "energy_above_that_mixture_meV_per_atom": -22}, "structure": {"cell": {"a": 3.852, "c": 13.794}, "sites": [["Cu", "2a", 0, 0, 0], ["Ac", "4e", 0, 0, 0.362], ["O", "4c", 0, 0.5, 0], ["O", "4e", 0, 0, 0.1816]], "relaxed_in": "r²SCAN+U (U = 3 eV on Cu)", "before_relaxation": {"source": "a calculated one from the Alexandria database", "space_group": "I4/mmm", "cell": {"a": 3.867, "c": 13.859}, "sites": [["Cu", "2a", 0, 0, 0], ["Ac", "4e", 0, 0, 0.3619], ["O", "4c", 0, 0.5, 0], ["O", "4e", 0, 0, 0.1828]]}}, "notes_on_the_results": {"notes": ["Through its 6 O, Cu shares faces with 8 Ac, and corners with 4 Cu (Cu–O–Cu 180°) and 2 Ac. Through its 9 O, Ac shares faces with 4 Cu and 5 Ac, edges with 4 Ac, and corners with 1 Cu and 8 Ac.", "Another structure of this formula, one built by analogy with a form of La₂CuO₄, in space group I4/mmm too but with its atoms arranged differently, lies 38 meV per atom above the crystal.", "The relaxed crystal is itself among the listed phases, one from our own calculations.", "Occupations of the d shells' natural orbitals, out of 1 for each spin, with U = 3 eV on Cu: Cu, majority 1.00, 0.99 × 2, 0.98, 0.97 and minority 1.00, 0.99 × 2, 0.98, 0.41.", "The electrons with a U may settle in several states, and this is the lowest that a search found in this cell."]}, "run_times": {"relaxation_and_ground_state": ["The learned potential PET-MAD, first guess at the structure, which DFT may not use (7 atoms): 11 s on 4 vCPUs (AMD EPYC).", "r²SCAN+U single point, 10 runs: from 12 s (7 atoms, 243 k-points, light settings) to 1.7 min (7 atoms, 972 k-points, spin-polarised) on 4 vCPUs (Intel Xeon), summing to 6.8 min.", "r²SCAN+U single point, 2 runs (14 atoms, spin-polarised): 16 s (144 k-points, light settings) and 53 s (200 k-points) on 16 vCPUs (Intel Xeon).", "r²SCAN+U search for the lowest filling of the orbitals, 2 runs (spin-polarised, light settings): 17 s (14 atoms, 3×3×3 k-mesh) and 31 s (7 atoms, 32 k-points) on 4 vCPUs (Intel Xeon).", "r²SCAN+U relaxation, with its SCF unconverged (7 atoms, 400 k-points, spin-polarised, 1 step): 32 s on 16 vCPUs (AMD EPYC).", "r²SCAN+U relaxation, 3 runs (spin-polarised): from 31 s (7 atoms, 972 k-points, 5 steps) to 5.2 min (7 atoms, 400 k-points, 9 steps) on 16 vCPUs, summing to 7.8 min.", "r²SCAN+U single point with band energies, 2 runs (14 atoms, 200 k-points, spin-polarised): 31 s (bands at 60 k-points) and 46 s (bands at 26 k-points) on 16 vCPUs (Intel Xeon).", "r²SCAN+U single point with band energies (14 atoms, 36 k-points, bands at 12 k-points, spin-polarised): 52 s on 4 vCPUs (Intel Xeon).", "r²SCAN+U+SOC single point with band energies (14 atoms, 36 k-points, bands at 12 k-points): 75 s on 16 vCPUs (Intel Xeon).", "Together these used 3.8 vCPU-hours."]}}